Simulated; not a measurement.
{"formula": "LaNiZn3", "space_group": "Cmcm", "property": "relaxed structure and formation energy", "method": {"name": "r²SCAN", "program": "dft", "known_error": "On alloys and other crystals with few anions or none in our tests, it missed measured formation enthalpies by 0.05 eV per atom and volumes by 1.5% on average. Its competing phases and elements may have used any of our builds. Put on one zero, their energies agreed within 0.13 meV per atom in nine of ten, but about one magnetic run in fifty ended in another state."}, "notes": ["A learned potential took the relaxation's first steps, and DFT finished it. No distortion of lower symmetry was looked for, except any that an order of spins or orbitals brings, so the crystal may be unstable against one.", "The hull is built from a list of measured and predicted phases of these elements, in the same method. Most of those were relaxed by a learned potential and then loosely by DFT, which in a few left the potential's cell as it was.", "In our tests the cohesive energies of 22 transition metals missed by 0.4 eV per atom on average, and a compound carries its elements' errors in proportion.", "The states at the Fermi level are averaged over about 0.1 eV.", "A label such as Zn1 counts that element's sites, in the structure's order.", "The formation energy is relative to double hcp La, ferromagnetic fcc Ni and hcp Zn.", "Our list of phases has no other structure of this formula, so none was compared."], "structure": {"cell": {"a": 6.527, "b": 10.015, "c": 5.554}, "sites": [["La", "4c", 0, 0.2404, 0.25], ["Ni", "4c", 0, 0.6453, 0.25], ["Zn", "4c", 0, 0.8886, 0.25], ["Zn", "8e", 0.2861, 0, 0]], "relaxed_in": "r²SCAN", "before_relaxation": {"source": "a calculated one from the Alexandria database", "space_group": "Cmcm", "cell": {"a": 6.618, "b": 10.134, "c": 5.575}, "sites": [["La", "4c", 0, 0.2378, 0.25], ["Ni", "4c", 0, 0.6496, 0.25], ["Zn", "4c", 0, 0.8914, 0.25], ["Zn", "8e", 0.2893, 0, 0]]}}, "values": {"formation_energy_eV_per_atom": -0.329, "energy_above_hull_meV_per_atom": 50, "cohesive_energy_eV_per_atom": 2.93, "band_gap_eV": 0.0, "states_at_fermi_level_per_eV_per_atom": 0.56, "unenhanced_sommerfeld_coefficient_mJ_per_K2_per_mol_of_atoms": 1.32, "density_g_per_cm3": 7.2, "volume_Å3_per_atom": 18.15, "magnetic_order": "none", "dimensions_of_bonding": 3, "is_polar": false, "nearest_neighbours_Å": {"Ni–Zn": 2.44, "La–Ni": 3.0}, "neighbours": {"La": "4 Ni (2 at 3.00 and 2 at 3.40 Å) and 13 Zn at 3.06 to 3.59 Å", "Ni": "5 Zn (1 at 2.44 and 4 at 2.45 Å) and 4 La (2 at 3.00 and 2 at 3.40 Å)", "Zn1": "1 Ni at 2.44 Å, 4 Zn at 2.58 Å and 5 La (2 at 3.06, 1 at 3.52 and 2 at 3.59 Å) [2 more Zn at 3.56 Å]", "Zn2": "2 Ni at 2.45 Å, 5 Zn (2 at 2.58, 2 at 2.78 and 1 at 2.79 Å) and 4 La (2 at 3.26 and 2 at 3.35 Å)"}, "lowest_mixture_of_other_formulas": [{"formula": "LaNi2Zn3", "space_group": "P6/mmm", "share_of_atoms": 0.4, "formation_energy_eV_per_atom": -0.367, "structure_is_by_analogy": true}, {"formula": "LaZn4", "space_group": "Cmcm", "share_of_atoms": 0.333, "formation_energy_eV_per_atom": -0.372, "structure_is_from": "the Materials Project"}, {"formula": "LaNiZn2", "space_group": "Cmcm", "share_of_atoms": 0.267, "formation_energy_eV_per_atom": -0.406, "structure_is_by_analogy": true}], "energy_above_that_mixture_meV_per_atom": 50}, "notes_on_the_results": {"notes": ["No lower state came from starting with parallel or opposed spins."]}, "run_times": {"relaxation_and_ground_state": ["The learned potential PET-OMat, first guess at the structure, which DFT may not use (10 atoms): 10 s on 4 vCPUs (AMD EPYC).", "r²SCAN single point, 8 runs (10 atoms): from 11 s (192 k-points, light settings) to 24 s (504 k-points) on 4 vCPUs (AMD EPYC), summing to 2.4 min.", "r²SCAN single point, 4 runs (20 atoms, spin-polarised, light settings): from 9 s (96 k-points) to 15 s (126 k-points) on 16 vCPUs (AMD EPYC), summing to 53 s.", "r²SCAN relaxation (10 atoms, 216 k-points, 7 steps): 14 s on 16 vCPUs (AMD EPYC).", "r²SCAN single point with band energies (10 atoms, 240 k-points, bands at 211 k-points): 11 s on 16 vCPUs (AMD EPYC).", "Together these used 31 vCPU-minutes."]}}